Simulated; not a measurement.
{"formula": "La8Au2In", "space_group": "C2/m", "property": "orbital make-up of the electronic states", "method": {"name": "r²SCAN, with Löwdin's projections of the states", "program": "our DFT code", "known_error": "In our tests on 61 crystals, our DFT code and VASP agreed within 0.05 eV on a centre and 1 point on a share nine times in ten, but another choice of orbitals often changes a share by 10 to 60% of itself, and typically moves a centre by 0.1 eV, or by 0.3 for an early metal's d and 0.7 for a metal's p."}, "notes": ["Our DFT code projects the states on free atoms' orbitals, made orthogonal by Löwdin's method, and our own script averages over energy, so counts and shares are approximate.", "A shell's centre is the mean energy of the middle 80% of its filled states, over all its element's atoms, and its marks are the means around their 10% and 90% points. Its count includes its share of the bonds, so a formally empty shell has one too.", "Energies are from the Fermi level, and states are counted down to −12 eV, or −17 for La 5d, In 5s and In 5p. A shell may have gaps between its marks, so its centre is a mean and needn't be a level. Weight in a distant band can pull a mark far out, and the centre too.", "Densities of states are of both spins, and are converged to about 5%, except beside narrow peaks and in dips. Those at the Fermi level are averaged over about 0.1 eV, so beside a steep edge they take in its tail.", "The rest of the states lies in shells that aren't named, such as most elements' outer s, or in no orbital, as between the atoms. Most metals' empty p shells aren't projected on, so their neighbours' counts and shares take in part of that weight.", "The d shell of La is wide enough to take in part of the neighbours' states, so its weight in the filled states and at the Fermi level can be too high.", "The f shell of La is empty in the free atom, so its count is mixed in from other states, and its weight in the filled states and at the Fermi level depends much on the projection.", "These states are calculated without spin–orbit coupling, which would split Au 5d and In 5p."], "values": {"filled_shells": {"La 5d": {"electrons_per_atom": 2.3, "centre_eV": -1.18, "lower_mark_eV": -4.3, "upper_mark_eV": -0.2}, "La 4f": {"electrons_per_atom": 0.1, "centre_eV": -1.01, "lower_mark_eV": -4.6, "upper_mark_eV": -0.1}, "Au 5d": {"electrons_per_atom": 9.4, "centre_eV": -4.93, "lower_mark_eV": -5.1, "upper_mark_eV": -4.8}, "In 5s": {"electrons_per_atom": 1.2, "centre_eV": -5.22, "lower_mark_eV": -5.5, "upper_mark_eV": -4.1}, "In 5p": {"electrons_per_atom": 2.2, "centre_eV": -1.29, "lower_mark_eV": -1.9, "upper_mark_eV": -0.4}}, "states_at_the_fermi_level_per_eV_per_atom": 0.83, "mean_states_per_eV_per_atom_in_ranges_from_the_fermi_level": {"−1.5 to 0 eV": 1.1, "−0.3 to 0 eV": 1.07, "0 to 0.3 eV": 0.96, "0 to 1.5 eV": 1.41}, "shares_at_the_fermi_level_percent": {"La 5d": 73, "La 4f": 8, "In 5p": 4, "Au 5d": 2, "the rest": 13}, "states_at_the_fermi_level_per_eV_per_atom_of_its_element": {"La 5d": 0.83, "La 4f": 0.094, "Au 5d": 0.073, "In 5s": 0.022, "In 5p": 0.38}}, "structure": {"cell": {"a": 18.339, "b": 5.113, "c": 8.262, "beta": 114.21}, "sites": [["La", "4i", 0.0875, 0, 0.4573], ["La", "4i", 0.1792, 0, 0.9744], ["La", "4i", 0.3148, 0, 0.7082], ["La", "4i", 0.4581, 0, 0.2388], ["Au", "4i", 0.3103, 0, 0.3399], ["In", "2a", 0, 0, 0]], "relaxed_in": "r²SCAN", "starting_structure": "a calculated one from the Alexandria database"}, "ground_state": {"method": "r²SCAN", "program": "our DFT code", "energy_above_hull_meV_per_atom": 28, "magnetic_order": "none"}, "notes_on_the_results": {"notes": ["Within 1.5 eV of the Fermi level the density of states, per eV and atom and averaged over about 0.1 eV, is highest (2.09) at the upper end of that range. Within 1.5 eV of the Fermi level it is lowest (0.74) at the lower end of that range."]}, "run_times": {"this_property": ["Our DFT code, r²SCAN single point with density of states (11 atoms, 245 k-points, 1,764-point k-mesh for the density of states): 2.5 min on 16 vCPUs (AMD EPYC)."]}}